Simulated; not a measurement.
{"film": "amorphous Ga–Zn oxide (Ga:Zn = 2:1)", "defect": "an oxygen vacancy", "method": "Plane-wave PAW DFT in VASP 6.6.1, with the potentials In_d, Ga_d_GW, Zn, O and H, at 450 eV, in a periodic amorphous cell of about 72 metal atoms, made self-consistent at the one k-point (¼, ¼, ¼). Each run begins with a rough one in PBEsol, which in a charged cell gives a BRMIX warning, as it starts from neutral atoms. Every run is a single point at a structure that r²SCAN relaxed in our DFT code, in a cell that a learned potential had quenched. A defect's structure is a minimum from a search about one site. It needn't be the lowest there, nor its charge the stable one. The cell has one defect for about 100 O, and a uniform background cancels any charge. Its O are matched to the perfect film's by the least movement, which also names any vacant site, and a distance from the defect is from the nearest of that site and its H. r²SCAN and LAK are meta-GGAs, and HSE06 is a screened hybrid. A quadrupole coupling, as NMR sees it, is C_Q = eQV_zz/h, where V_zz is the largest principal value in size of the electric field gradient at the nucleus, with the atoms at rest and no spin. η is that tensor's asymmetry, from 0 to 1, and near 1 the sign of C_Q means little. Q is 2.85783 for ²H, −25.58 for ¹⁷O, 772 for ¹¹⁵In, 107 for ⁷¹Ga and 122 for ⁶⁷Zn, in mb (Pyykkö, Mol. Phys. 116, 1328, 2018), the last good to 8%. The cores are frozen, so their polarisation is left out. The atoms described are any H, any hydroxyl's O, the nearest metal to any H on metal and, where electrons are trapped, the nearby metal or pair of metals whose spheres gain most s electrons in r²SCAN. Beside an H, those must also match the metals that hold the electrons in our DFT code. If that leaves no O or no metal, the most changed one is added, which is that within 4 Å whose 1s level the defect moves most, up or down. In, Ga and Zn count as bonded to O within 2.65, 2.35 and 2.5 Å, and to H within 2.45, 2.2 and 2.25, and H to O within 1.3.", "film's_making": "The film is modelled by 8 cubic, periodic and stoichiometric cells of 168 atoms, with no surface and no hydrogen of their own. A learned potential cooled each from a melt, at 10 K/ps from 1,900 to 700 K, at no pressure. r²SCAN relaxed the cells to zero pressure, though a cube keeps a shear stress of about 1 GPa, and aged them: it put a vacancy (neutral, and +2) or a proton at each O, or a hydride beside each metal atom, relaxed, undid that and relaxed again, and kept any form that was over 0.04 eV lower with no O–O or metal–metal bond. A wider search can still find lower ones. A sputtered or ALD film isn't made so, and its structure may differ.", "known_errors": "Against PySCF's r²SCAN with all electrons in 11 small molecules, the gradients at In, Ga and Zn were on average 10 to 12% too small with the usual potentials, and 2 to 4% with semicore ones, which free the next s and p shells. With either they were about 4% too small at O, and 3% too large at H. In four cells of amorphous InGaZnO₄, semicore potentials raised In's by 10%, Ga's by 9% and Zn's by 4%. No value here is corrected for that. In five defects' cells with the usual potentials, a cutoff of 600 eV or four k-points moved an element's in r²SCAN by under 1% on average. No larger cell was tried, and no second code has repeated a film.", "lab_check": "Against seven measured couplings of Zn, Ga and O in crystalline oxides and hydroxides, r²SCAN's median miss was 20%, which misses our bar of 15%, LAK's 20% and HSE06's 18%. r²SCAN's were 20 to 26% too small at three Ga, 43% at the one Zn, and up to 17% too large at three O. With semicore potentials, which we tried afterwards, its median miss was 18%. We found none at In or H, or in a film.", "series": "Quadrupole couplings: oxygen vacancies in amorphous Ga–Zn oxide (Ga:Zn = 2:1)", "cell": {"name": "cell 7, site 112", "atoms_with_no_defect": "Ga48 Zn24 O96", "side_Å": 12.9, "film's_density_g/cm³": 5.08}, "charge": "0", "metals_about_the_vacant_site_in_the_perfect_film": "Ga2Zn", "atoms_within_4_Å_of_the_defect_or_described_below,_by_their_numbers_in_this_cell,_xyz_in_Å": "the vacant site: 0.00 0.00 0.00; Zn 51: -0.27 0.84 -1.22; Ga 41: 1.07 -1.11 -0.18; Ga 13: -1.69 -0.74 0.03; O 87: 1.80 -0.59 1.57; O 86: -2.26 0.47 -1.27; O 91: 0.31 -2.52 0.91; O 166: -2.16 -0.42 1.72; O 108: -0.40 2.68 -0.78; O 107: 0.49 -2.01 -1.92; Ga 36: 1.49 0.91 2.54; O 106: 0.47 0.71 -3.05; O 122: 2.85 -1.23 -0.88; O 161: 1.10 2.52 1.81; O 137: -2.29 -2.33 -0.70; Ga 34: 0.62 -1.88 2.69; Ga 38: 1.07 3.20 0.12; Ga 8: 1.00 -0.99 -3.37; O 82: 0.40 -0.15 3.68; Zn 48: -1.72 0.13 3.52", "nuclei": [{"nucleus": "¹⁷O of atom 91", "is": "the most changed O within 4 Å", "neighbours_(and_how_many_O_each_metal_has)": "Ga at 1.82 Å (4 O), Ga at 1.92 Å (5 O), Ga at 1.94 Å (4 O)", "from_the_defect_Å": 2.7, "in_the_perfect_film": "Ga at 1.83 Å (4 O), Ga at 1.89 Å (4 O), Ga at 1.91 Å (5 O)", "moved_from_there_Å": 0.16, "in_the_perfect_film_in_r²SCAN": {"C_Q_MHz": 5.75, "η": 0.22}, "C_Q_MHz": {"r²SCAN": 4.65, "LAK": 4.34, "HSE06": 4.87}, "η": {"r²SCAN": 0.71, "LAK": 0.71, "HSE06": 0.7}}, {"nucleus": "⁷¹Ga of atom 41", "is": "a metal with a share of the trapped electrons", "neighbours": "O at 1.91, 1.94, 1.96 and 2.05 Å; nearest metal Zn at 2.59 Å", "from_the_defect_Å": 1.55, "in_the_perfect_film": "O at 1.84, 1.88, 1.91, 1.97 and 2.02 Å; nearest metal Ga at 2.94 Å", "moved_from_there_Å": 0.3, "s_electrons_gained_in_r²SCAN": 0.06, "in_the_perfect_film_in_r²SCAN": {"C_Q_MHz": -17.4, "η": 0.55}, "C_Q_MHz": {"r²SCAN": -10.4, "LAK": -11.5, "HSE06": -11.4}, "η": {"r²SCAN": 0.94, "LAK": 0.84, "HSE06": 0.91}}, {"nucleus": "⁶⁷Zn of atom 51", "is": "a metal with a share of the trapped electrons", "neighbours": "O at 1.90, 1.97 and 2.03 Å; nearest metal Ga at 2.46 Å", "from_the_defect_Å": 1.51, "in_the_perfect_film": "O at 1.90, 1.91, 1.96 and 1.97 Å; nearest metal Ga at 2.72 Å", "moved_from_there_Å": 0.47, "s_electrons_gained_in_r²SCAN": 0.06, "in_the_perfect_film_in_r²SCAN": {"C_Q_MHz": 16.1, "η": 0.53}, "C_Q_MHz": {"r²SCAN": 15.4, "LAK": 16.1, "HSE06": 15.8}, "η": {"r²SCAN": 0.93, "LAK": 0.93, "HSE06": 0.98}}], "other_atoms_within_4_Å": {"columns": "the atom (and its neighbours), its distance from the defect in Å, C_Q in MHz in the perfect film in r²SCAN, the same here in r²SCAN, LAK and HSE06, and η here in r²SCAN", "rows": ["Ga 13 (3 O, was 4 O) 1.84 18.6 21.9 21.3 22.5 0.74", "O 87 (Ga3) 2.46 -3.91 -2.75 -2.57 -2.93 0.68", "O 86 (Ga2Zn) 2.64 5.18 -5.66 -5.26 -5.89 0.62", "O 166 (GaZn2) 2.80 -4.41 5.22 4.77 5.37 0.85", "O 108 (GaZn2, was GaZn3) 2.82 3.76 4.27 4.00 4.44 0.03", "O 107 (Ga3) 2.83 5.71 5.39 5.08 5.57 0.58", "Ga 36 (4 O) 3.08 -23.2 -22.5 -22.4 -23.5 0.53", "O 106 (Ga2Zn) 3.17 5.42 5.24 4.77 5.45 0.66", "O 122 (Ga2Zn) 3.23 3.98 5.03 4.61 5.26 0.72", "O 161 (Ga2Zn) 3.29 -4.40 -4.35 -4.04 -4.53 0.73", "O 137 (Ga2Zn) 3.34 4.69 4.67 4.34 4.83 0.29", "Ga 34 (5 O, was 4 O) 3.34 -18.1 -13.8 -13.9 -14.5 0.35", "Ga 38 (4 O) 3.38 12.3 12.8 12.8 13.4 0.43", "Ga 8 (4 O) 3.65 15.8 15.3 15.3 15.9 0.62", "O 82 (Ga3Zn) 3.70 3.44 2.22 2.11 2.32 0.74", "Zn 48 (4 O) 3.92 34.8 24.1 24.6 24.4 0.39"]}, "run_times": ["r²SCAN ground state, with core levels and field gradients, in VASP, 2 runs (167 to 168 atoms): 407 to 568 s each on 16 vCPUs (AMD EPYC).", "LAK ground state, with core levels and field gradients, in VASP (167 atoms): 702 s on 16 vCPUs (AMD EPYC).", "HSE06 ground state, with core levels and field gradients, in VASP (167 atoms): 2,538 s on 16 vCPUs (AMD EPYC)."]}